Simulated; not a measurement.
{"material": "NbPd₃ on diamond(001)", "family": "contacts to diamond", "design": {"semiconductor": "diamond", "face": "(001)", "contact": "NbPd3", "termination": null}, "name": "NbPd₃ on diamond(001)", "semiconductor": "diamond", "semiconductor_face": "(001)", "contact": "NbPd3", "contact_structure": "relaxed from COD 1538101", "contact_space_group": "I4/mmm", "spin": "none, so any magnetic order is left out", "terminating_element": null, "segregated_element": null, "method": "Periodic cells of alternating semiconductor and contact, each with two interfaces and its own orientation of the contact, which takes the strain. The learned potential PET-MAD chose each cell's endings and arrangement. Our DFT code then relaxed all but the semiconductor's middle in r²SCAN (PAW, 480 eV). A barrier joins r²SCAN's Fermi level to the bulk's HSE06 band edges through the electrostatic potential in that middle, with spin–orbit coupling in the valence edge. It and the interface energy are means of the cell's two interfaces. The interface energy is against the bulk semiconductor and the strained contact, whose strain energy is the learned potential's, at the chemical potentials given, which are in the middle of any range that is left free, and against the pure element for any added atoms. That with no reservoir has each cell at the potentials that favour it least, of those that the two crystals allow. A relaxation has settled once its forces are under 0.12 eV/Å and the next step promises under 0.03 eV, or once they are under 0.35 eV/Å and two steps have gained under 0.03 eV.", "check_against_measurements": {"summary": "This method failed its comparison with measurements on such contacts. Against published hole barriers of 38 contacts on bare or terminated diamond, it was 0.62 eV off (root mean square), and 0.31 eV too high on average. The difference between two contacts or terminations was 0.66 eV off, which ties with the 0.67 eV of predicting none. Compounds and interface energies are unchecked. That comparison came before terminated faces were made to keep their order, and a rerun of most of those cases was no better. The calculated gap is 5.30 eV, against a measured 5.47 (as quoted by Baumann and Nemanich, Journal of Applied Physics 83, 2072, 1998). So these values are this method's, and aren't known to be a real contact's.", "properties": {}}, "notes": ["with one cell, the barrier is that of the arrangement found, and another search could give a different one", "every interface is clean and at 0 K; the search lets the outer 3 to 4 Å of each crystal mix, which for a reactive metal can take up most or all of the contact, as that may be only 11 Å thick", "the search is short and can miss the lowest arrangement, and the barriers have no image lowering or band bending", "the k-mesh is shifted to leave out the zone's centre, so states at a band's very edge aren't sampled; a negative barrier means that the Fermi level lies in the band, and its size is rough", "VASP supplied the band edges' small steps from the k-mesh to the true extrema, and the spin–orbit shift"], "electron_barrier_eV": 4.04, "hole_barrier_eV": 1.26, "hse06_band_gap_eV": 5.3, "interface_energy_J_per_m2": 4.21, "interface_energy_with_no_reservoir_J_per_m2": 4.51, "values_are": "means over the cells", "cells_without_a_result": 0, "barrier_standard_error_eV": 0.14, "barrier_standard_error_is": "from the 0.14 eV by which such a contact's cells usually scatter", "chemical_potentials_against_the_elements_eV": {"C": 0.0, "Nb": -0.89, "Pd": -0.3}, "cells": [{"contact_face": "(001)", "contact_strains_percent": [2.0, 2.0], "area_angstrom2": 31.7, "formula": "C90Nb8Pd20", "electron_barrier_eV": 4.04, "hole_barrier_eV": 1.26, "interface_energy_J_per_m2": 4.21, "k_mesh": [6, 6, 1], "largest_force_eV_per_angstrom": 0.304, "relaxation_settled": true, "thickest_mixed_layer_angstrom": 0.0, "contact_atoms": 28, "contact_atoms_over_3.6_angstrom_from_the_semiconductors": 20, "structure_from_the_learned_potential": {"lattice_angstrom": [[2.518, 5.035, 0.0], [-5.035, 2.518, 0.0], [-2.536, 0.008, 30.55]], "species": ["Pd", "Pd", "Pd", "Pd", "Nb", "Nb", "Pd", "Pd", "C", "C", "C", "C", "C", "C", "C", "C", "C", "C", "C", "C", "C", "C", "C", "C", "C", "C", "C", "C", "C", "C", "C", "C", "C", "C", "C", "C", "C", "C", "C", "C", "C", "C", "C", "C", "C", "C", "C", "C", "C", "C", "C", "C", "C", "C", "C", "C", "C", "C", "C", "C", "C", "C", "C", "C", "C", "C", "C", "C", "C", "C", "C", "C", "C", "C", "C", "C", "C", "C", "C", "C", "C", "C", "C", "C", "C", "C", "C", "C", "C", "C", "C", "C", "C", "C", "C", "C", "C", "C", "Pd", "Pd", "Nb", "Nb", "Pd", "Pd", "Pd", "Pd", "Pd", "Pd", "Nb", "Nb", "Pd", "Pd", "Pd", "Pd", "Pd", "Pd", "Nb", "Nb"], "cartesian_positions_angstrom": [[-0.004, 1.271, -11.911], [-1.263, 5.046, -11.856], [1.255, 3.788, -11.756], [-2.522, 2.524, -11.64], [-0.668, 3.597, -9.703], [-1.868, 6.463, -9.691], [-1.424, 0.882, -9.627], [-3.622, 4.135, -9.614], [-1.25, 5.026, -8.015], [-1.273, 2.563, -8.004], [-3.751, 2.459, -8.006], [1.263, 2.944, -7.928], [1.259, 4.618, -7.925], [-2.515, 2.517, -7.171], [-0.014, 2.566, -7.139], [-2.491, 7.504, -7.146], [-2.498, 5.08, -7.137], [-0.012, 4.991, -7.128], [0.004, 1.258, -6.265], [0.027, 6.284, -6.246], [-2.543, 3.784, -6.245], [-0.052, 3.783, -6.181], [-2.475, 6.291, -6.192], [-1.25, 1.263, -5.356], [-3.782, 3.773, -5.352], [-1.286, 3.784, -5.324], [-1.239, 6.291, -5.327], [1.258, 3.772, -5.337], [1.258, 5.042, -4.449], [-1.267, 2.522, -4.451], [1.263, 2.508, -4.455], [-3.771, 2.519, -4.452], [-1.257, 5.034, -4.44], [0.0, 5.036, -3.561], [-2.518, 2.518, -3.561], [-2.518, 5.036, -3.561], [0.0, 0.0, -3.561], [0.0, 2.518, -3.561], [0.0, 6.294, -2.67], [-2.518, 3.777, -2.67], [-2.518, 6.294, -2.67], [0.0, 1.259, -2.67], [0.0, 3.777, -2.67], [1.259, 3.777, -1.78], [-1.259, 1.259, -1.78], [-1.259, 3.777, -1.78], [-1.259, 6.294, -1.78], [-3.777, 3.777, -1.78], [1.259, 5.036, -0.89], [-1.259, 2.518, -0.89], [-1.259, 5.036, -0.89], [-3.777, 2.518, -0.89], [1.259, 2.518, -0.89], [-2.518, 5.036, 0.0], [0.0, 0.0, 0.0], [0.0, 2.518, 0.0], [0.0, 5.036, 0.0], [-2.518, 2.518, 0.0], [-2.518, 6.294, 0.89], [0.0, 1.259, 0.89], [0.0, 3.777, 0.89], [-2.518, 1.259, 0.89], [-2.518, 3.777, 0.89], [-1.259, 3.777, 1.78], [-1.259, 6.294, 1.78], [-3.777, 3.777, 1.78], [1.259, 3.777, 1.78], [-1.259, 1.259, 1.78], [-1.259, 5.036, 2.67], [-3.777, 2.518, 2.67], [1.259, 2.518, 2.67], [1.259, 5.036, 2.67], [-1.259, 2.518, 2.67], [0.0, 2.518, 3.561], [0.0, 5.036, 3.561], [-2.518, 2.518, 3.561], [-2.518, 5.036, 3.561], [0.0, 0.0, 3.561], [-2.544, 6.299, 4.44], [0.016, 1.256, 4.44], [-2.519, 1.258, 4.445], [-0.011, 3.775, 4.47], [-2.512, 3.779, 4.473], [-1.31, 6.298, 5.3], [-1.213, 1.258, 5.302], [1.231, 3.788, 5.362], [-3.757, 3.768, 5.364], [-1.261, 3.778, 5.388], [1.271, 5.078, 6.242], [-1.239, 2.474, 6.251], [-3.792, 2.474, 6.247], [-1.28, 5.083, 6.252], [1.256, 2.521, 6.284], [-0.0, 5.459, 7.046], [-2.514, 2.1, 7.049], [0.013, 2.469, 7.118], [-2.533, 5.092, 7.116], [-2.524, 7.544, 7.128], [0.135, 4.136, 8.732], [-2.701, 3.413, 8.744], [-0.638, 1.433, 8.797], [-1.947, 6.124, 8.827], [1.235, 2.532, 10.758], [-2.542, 1.282, 10.877], [-0.026, 0.024, 10.972], [-1.281, 3.801, 11.025], [-1.946, 5.685, 12.856], [-0.626, 1.911, 12.859], [0.582, 4.406, 12.85], [-3.151, 3.188, 12.848], [-0.024, 0.02, 14.825], [-1.284, 3.797, 14.853], [1.235, 2.538, 14.84], [-2.542, 1.279, 14.814], [0.635, 4.426, 16.805], [-3.204, 3.166, 16.807], [-1.89, 5.702, 16.819], [-0.675, 1.889, 16.818]]}, "structure_relaxed_in_r2scan": {"lattice_angstrom": [[2.518, 5.035, 0.0], [-5.035, 2.518, 0.0], [-2.517, 0.006, 30.458]], "species": ["Pd", "Pd", "Pd", "Pd", "Nb", "Nb", "Pd", "Pd", "C", "C", "C", "C", "C", "C", "C", "C", "C", "C", "C", "C", "C", "C", "C", "C", "C", "C", "C", "C", "C", "C", "C", "C", "C", "C", "C", "C", "C", "C", "C", "C", "C", "C", "C", "C", "C", "C", "C", "C", "C", "C", "C", "C", "C", "C", "C", "C", "C", "C", "C", "C", "C", "C", "C", "C", "C", "C", "C", "C", "C", "C", "C", "C", "C", "C", "C", "C", "C", "C", "C", "C", "C", "C", "C", "C", "C", "C", "C", "C", "C", "C", "C", "C", "C", "C", "C", "C", "C", "C", "Pd", "Pd", "Nb", "Nb", "Pd", "Pd", "Pd", "Pd", "Pd", "Pd", "Nb", "Nb", "Pd", "Pd", "Pd", "Pd", "Pd", "Pd", "Nb", "Nb"], "cartesian_positions_angstrom": [[-0.009, 1.257, -11.89], [-1.268, 5.034, -11.816], [1.25, 3.775, -11.821], [-2.526, 2.517, -11.592], [-0.634, 3.587, -9.718], [-1.903, 6.482, -9.718], [-1.429, 0.839, -9.61], [-3.624, 4.196, -9.611], [-1.268, 5.033, -8.007], [-1.271, 2.588, -8.008], [-3.784, 2.445, -8.008], [1.244, 2.954, -7.931], [1.253, 4.596, -7.932], [-2.528, 2.518, -7.183], [-0.029, 2.565, -7.131], [-2.509, 7.498, -7.132], [-2.513, 5.085, -7.131], [-0.023, 4.99, -7.131], [-0.006, 1.255, -6.28], [0.017, 6.281, -6.253], [-2.545, 3.792, -6.254], [-0.051, 3.778, -6.182], [-2.482, 6.291, -6.18], [-1.256, 1.262, -5.364], [-3.792, 3.774, -5.366], [-1.288, 3.782, -5.326], [-1.243, 6.288, -5.331], [1.253, 3.775, -5.327], [1.263, 5.037, -4.451], [-1.263, 2.516, -4.448], [1.255, 2.514, -4.451], [-3.771, 2.518, -4.452], [-1.259, 5.037, -4.436], [0.0, 5.036, -3.561], [-2.518, 2.518, -3.561], [-2.518, 5.036, -3.561], [0.0, 0.0, -3.561], [0.0, 2.518, -3.561], [0.0, 6.294, -2.67], [-2.518, 3.777, -2.67], [-2.518, 6.294, -2.67], [0.0, 1.259, -2.67], [0.0, 3.777, -2.67], [1.259, 3.777, -1.78], [-1.259, 1.259, -1.78], [-1.259, 3.777, -1.78], [-1.259, 6.294, -1.78], [-3.777, 3.777, -1.78], [1.259, 5.036, -0.89], [-1.259, 2.518, -0.89], [-1.259, 5.036, -0.89], [-3.777, 2.518, -0.89], [1.259, 2.518, -0.89], [-2.518, 5.036, 0.0], [0.0, 0.0, 0.0], [0.0, 2.518, 0.0], [0.0, 5.036, 0.0], [-2.518, 2.518, 0.0], [-2.518, 6.294, 0.89], [0.0, 1.259, 0.89], [0.0, 3.777, 0.89], [-2.518, 1.259, 0.89], [-2.518, 3.777, 0.89], [-1.259, 3.777, 1.78], [-1.259, 6.294, 1.78], [-3.777, 3.777, 1.78], [1.259, 3.777, 1.78], [-1.259, 1.259, 1.78], [-1.259, 5.036, 2.67], [-3.777, 2.518, 2.67], [1.259, 2.518, 2.67], [1.259, 5.036, 2.67], [-1.259, 2.518, 2.67], [0.0, 2.518, 3.561], [0.0, 5.036, 3.561], [-2.518, 2.518, 3.561], [-2.518, 5.036, 3.561], [0.0, 0.0, 3.561], [-2.546, 6.298, 4.442], [0.025, 1.255, 4.444], [-2.522, 1.259, 4.438], [-0.015, 3.773, 4.476], [-2.512, 3.78, 4.476], [-1.308, 6.298, 5.292], [-1.216, 1.253, 5.291], [1.232, 3.788, 5.362], [-3.754, 3.768, 5.366], [-1.264, 3.778, 5.391], [1.268, 5.077, 6.24], [-1.242, 2.466, 6.239], [-3.79, 2.475, 6.237], [-1.28, 5.088, 6.241], [1.257, 2.52, 6.289], [-0.005, 5.472, 7.041], [-2.516, 2.08, 7.038], [0.002, 2.45, 7.114], [-2.524, 5.112, 7.114], [-2.518, 7.554, 7.11], [0.156, 4.197, 8.718], [-2.686, 3.355, 8.717], [-0.642, 1.447, 8.819], [-1.894, 6.105, 8.828], [1.252, 2.519, 10.697], [-2.526, 1.264, 10.926], [-0.01, 0.005, 10.922], [-1.266, 3.781, 10.996], [-1.946, 5.678, 12.833], [-0.588, 1.884, 12.834], [0.584, 4.381, 12.8], [-3.119, 3.182, 12.8], [-0.008, 0.004, 14.774], [-1.267, 3.781, 14.799], [1.251, 2.522, 14.788], [-2.526, 1.263, 14.763], [0.671, 4.401, 16.729], [-3.205, 3.16, 16.73], [-1.86, 5.699, 16.762], [-0.675, 1.862, 16.762]]}}], "notes_on_the_results": {"notes": ["the search could add or remove atoms at the chemical potentials given, as if from a reservoir, and the interface energy includes what that gained; had the two crystals been their only source, with pure elements left over, the same cells would give 4.51 J/m², or less if those elements reacted in turn"]}, "run_times": ["structure search with the learned potential PET-MAD (118 atoms): 714 s on 16 vCPUs (Intel Xeon).", "r²SCAN relaxation in our DFT code (118 atoms): 123 s on 16 vCPUs (AMD EPYC).", "r²SCAN single point in our DFT code (118 atoms): 250 s on 16 vCPUs (AMD EPYC)."]}